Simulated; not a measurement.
{"formula": "CoSe", "space_group": "P4/nmm", "property": "band gap", "method": {"name": "HSE06, without phonons or spin–orbit coupling", "program": "dft", "known_error": "In our tests on 44 magnetic insulators of 3d metals, HSE06 missed the measured gap, mostly an edge of absorption, by 0.7 eV on average, and was usually too wide."}, "notes": ["Whether the gap is direct is judged in the zone of the magnetic cell, which is twice as large as the crystal's primitive cell and folds its bands.", "HSE06 can open a false gap in a magnetic chalcogenide, pnictide or intermetallic compound of V, Cr, Fe, Co or Ni that is really a metal, or make a real gap far too wide: in one of our tests three times the measured one.", "The remaining notes are on the crystal's structure and ground state.", "Without a U, r²SCAN+rVV10 can turn an insulating sulfide or selenide with moments into a metal, as r²SCAN did GaV₄S₈ in our tests, though most such metals had no gap in HSE06 either.", "r²SCAN+rVV10 can give a metal moments that are too large, or that the real one lacks, and can choose the wrong order.", "r²SCAN puts the magnetic metals Cr, Fe and Co too low in energy beside many of their compounds, so this crystal's energy above the hull may be too high."], "caution": "Some of these results are doubtful; see the notes after them.", "structure": {"origin_choice": 2, "cell": {"a": 3.672, "c": 5.451}, "sites": [["Co", "2a", 0.75, 0.25, 0], ["Se", "2c", 0.25, 0.25, 0.2668]], "relaxed_in": "r²SCAN+rVV10", "starting_structure": "a calculated one from the Open Quantum Materials Database"}, "values": {"band_gap_eV": 0.06, "gap_type": "indirect", "least_direct_gap_eV": 0.22}, "ground_state": {"method": "r²SCAN+rVV10", "program": "dft", "energy_above_hull_meV_per_atom": 106, "band_gap_eV": 0.0, "magnetic_order": "antiferromagnetic"}, "notes_on_the_results": {"notes": ["HSE06's state is the lower of two that were found with the d or f orbitals filled differently, by 265 meV per atom.", "The remaining notes are on the crystal's structure and ground state.", "Another structure of this formula, one built by analogy with a form of MnSe, in space group F-43m, lies 73 meV per atom below the crystal.", "Another structure of this formula, one from the Materials Project in space group P6_3/mmc, lies 40 meV per atom below the crystal."]}, "run_times": {"this_property": ["HSE06 single point with band energies, 3 runs (8 atoms, 128 k-points, spin-polarised): from 9.9 min (bands at 5 k-points) to 11 min (bands at 7 k-points) on 16 vCPUs (AMD EPYC), summing to 31 min.", "PBEsol+U single point, 2 runs (8 atoms, 16 k-points, spin-polarised): 5 s each on 4 vCPUs (AMD EPYC).", "PBEsol+U search for the lowest filling of the orbitals (8 atoms, 16 k-points, spin-polarised, light settings): 44 s on 4 vCPUs (AMD EPYC).", "Together these used 8.3 vCPU-hours."]}}